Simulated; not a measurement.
{"formula": "C16H18S2", "space_group": "P-1", "property": "electric field gradients and quadrupole couplings", "method": {"name": "r²SCAN+rVV10", "program": "dft", "known_error": "In our tests on 74 crystals, 83 quadrupole couplings of various elements lay typically 10% from the measured ones, and within 25% four times in five, though small ones can be far off."}, "notes": ["The gradients are for atoms at rest. Vzz is the tensor's principal value of largest size. A coupling is the size of eQVzz/h, for the isotope's tabulated quadrupole moment Q (Stone, IAEA, INDC(NDS)-0833, 2021). A site's number counts its element's sites in the structure's order.", "Our tests had no ²H. Where water or a CH₃, NH₃ or NH₄ group turns, a measured coupling is an average, and can be far smaller.", "The remaining notes are on the crystal's structure and ground state.", "In a crystal of molecules, the gap in r²SCAN+rVV10 was typically 35 to 45% narrower than by G₀W₀ in our tests."], "caution": "Some of these results are doubtful; see the notes after them.", "values": {"sites": {"C1": {"Vzz_1e21_V_per_m2": 2.63, "asymmetry": 0.17}, "C2": {"Vzz_1e21_V_per_m2": -2.63, "asymmetry": 0.39}, "C3": {"Vzz_1e21_V_per_m2": 0.83, "asymmetry": 0.93}, "C4": {"Vzz_1e21_V_per_m2": 2.5, "asymmetry": 0.21}, "C5": {"Vzz_1e21_V_per_m2": 2.64, "asymmetry": 0.26}, "C6": {"Vzz_1e21_V_per_m2": 3.1, "asymmetry": 0.1}, "C7": {"Vzz_1e21_V_per_m2": 3.02, "asymmetry": 0.14}, "C8": {"Vzz_1e21_V_per_m2": 2.41, "asymmetry": 0.21}, "C9": {"Vzz_1e21_V_per_m2": 2.47, "asymmetry": 0.22}, "C10": {"Vzz_1e21_V_per_m2": 3.13, "asymmetry": 0.09}, "C11": {"Vzz_1e21_V_per_m2": 2.96, "asymmetry": 0.16}, "C12": {"Vzz_1e21_V_per_m2": 2.62, "asymmetry": 0.32}, "C13": {"Vzz_1e21_V_per_m2": 2.53, "asymmetry": 0.21}, "C14": {"Vzz_1e21_V_per_m2": 0.75, "asymmetry": 0.95}, "C15": {"Vzz_1e21_V_per_m2": -2.65, "asymmetry": 0.34}, "C16": {"Vzz_1e21_V_per_m2": 2.64, "asymmetry": 0.19}, "H1": {"Vzz_1e21_V_per_m2": 2.92, "asymmetry": 0.07, "isotope": "2H", "quadrupole_coupling_size_MHz": 0.201, "highest_NQR_line_MHz": 0.155}, "H2": {"Vzz_1e21_V_per_m2": 2.7, "asymmetry": 0.03, "isotope": "2H", "quadrupole_coupling_size_MHz": 0.186, "highest_NQR_line_MHz": 0.141}, "H3": {"Vzz_1e21_V_per_m2": 2.68, "asymmetry": 0.02, "isotope": "2H", "quadrupole_coupling_size_MHz": 0.185, "highest_NQR_line_MHz": 0.14}, "H4": {"Vzz_1e21_V_per_m2": 2.88, "asymmetry": 0.08, "isotope": "2H", "quadrupole_coupling_size_MHz": 0.199, "highest_NQR_line_MHz": 0.153}, "H5": {"Vzz_1e21_V_per_m2": 2.85, "asymmetry": 0.06, "isotope": "2H", "quadrupole_coupling_size_MHz": 0.197, "highest_NQR_line_MHz": 0.151}, "H6": {"Vzz_1e21_V_per_m2": 2.73, "asymmetry": 0.05, "isotope": "2H", "quadrupole_coupling_size_MHz": 0.189, "highest_NQR_line_MHz": 0.144}, "H7": {"Vzz_1e21_V_per_m2": 2.7, "asymmetry": 0.03, "isotope": "2H", "quadrupole_coupling_size_MHz": 0.187, "highest_NQR_line_MHz": 0.142}, "H8": {"Vzz_1e21_V_per_m2": 2.89, "asymmetry": 0.05, "isotope": "2H", "quadrupole_coupling_size_MHz": 0.2, "highest_NQR_line_MHz": 0.153}, "H9": {"Vzz_1e21_V_per_m2": 2.83, "asymmetry": 0.07, "isotope": "2H", "quadrupole_coupling_size_MHz": 0.196, "highest_NQR_line_MHz": 0.15}, "H10": {"Vzz_1e21_V_per_m2": 2.81, "asymmetry": 0.07, "isotope": "2H", "quadrupole_coupling_size_MHz": 0.194, "highest_NQR_line_MHz": 0.149}, "H11": {"Vzz_1e21_V_per_m2": 2.72, "asymmetry": 0.04, "isotope": "2H", "quadrupole_coupling_size_MHz": 0.188, "highest_NQR_line_MHz": 0.143}, "H12": {"Vzz_1e21_V_per_m2": 2.87, "asymmetry": 0.06, "isotope": "2H", "quadrupole_coupling_size_MHz": 0.198, "highest_NQR_line_MHz": 0.151}, "H13": {"Vzz_1e21_V_per_m2": 2.89, "asymmetry": 0.06, "isotope": "2H", "quadrupole_coupling_size_MHz": 0.199, "highest_NQR_line_MHz": 0.152}, "H14": {"Vzz_1e21_V_per_m2": 2.75, "asymmetry": 0.03, "isotope": "2H", "quadrupole_coupling_size_MHz": 0.19, "highest_NQR_line_MHz": 0.144}, "H15": {"Vzz_1e21_V_per_m2": 2.87, "asymmetry": 0.08, "isotope": "2H", "quadrupole_coupling_size_MHz": 0.198, "highest_NQR_line_MHz": 0.152}, "H16": {"Vzz_1e21_V_per_m2": 2.69, "asymmetry": 0.03, "isotope": "2H", "quadrupole_coupling_size_MHz": 0.186, "highest_NQR_line_MHz": 0.141}, "H17": {"Vzz_1e21_V_per_m2": 2.91, "asymmetry": 0.07, "isotope": "2H", "quadrupole_coupling_size_MHz": 0.201, "highest_NQR_line_MHz": 0.155}, "H18": {"Vzz_1e21_V_per_m2": 2.68, "asymmetry": 0.02, "isotope": "2H", "quadrupole_coupling_size_MHz": 0.185, "highest_NQR_line_MHz": 0.14}, "S1": {"Vzz_1e21_V_per_m2": -23.3, "asymmetry": 0.74, "Vzz_axis": "at 90° to its shortest bond (to C)", "isotope": "33S", "quadrupole_coupling_size_MHz": 39.1, "highest_NQR_line_MHz": 21.3}, "S2": {"Vzz_1e21_V_per_m2": -23.2, "asymmetry": 0.74, "Vzz_axis": "at 90° to its shortest bond (to C)", "isotope": "33S", "quadrupole_coupling_size_MHz": 38.9, "highest_NQR_line_MHz": 21.2}}}, "structure": {"cell": {"a": 5.48, "b": 7.585, "c": 16.123, "alpha": 95.15, "beta": 95.01, "gamma": 90.41}, "sites": [["C", "2i", 0.0219, 0.1834, 0.0788], ["C", "2i", 0.0549, 0.1258, 0.2482], ["C", "2i", 0.1317, 0.4994, 0.5196], ["C", "2i", 0.1446, 0.7844, 0.7873], ["C", "2i", 0.1452, 0.4337, 0.6064], ["C", "2i", 0.1601, 0.7554, 0.8713], ["C", "2i", 0.2205, 0.0947, 0.1141], ["C", "2i", 0.2388, 0.0653, 0.1984], ["C", "2i", 0.2561, 0.294, 0.7782], ["C", "2i", 0.261, 0.2524, 0.8606], ["C", "2i", 0.3495, 0.5985, 0.1074], ["C", "2i", 0.3628, 0.0439, 0.389], ["C", "2i", 0.3521, 0.5559, 0.1894], ["C", "2i", 0.371, 0.019, 0.4818], ["C", "2i", 0.4498, 0.3905, 0.7529], ["C", "2i", 0.4568, 0.3063, 0.9182], ["H", "2i", 0.009, 0.2049, 0.013], ["H", "2i", 0.0352, 0.5164, 0.6475], ["H", "2i", 0.0787, 0.2967, 0.6033], ["H", "2i", 0.1022, 0.2495, 0.7345], ["H", "2i", 0.1097, 0.1762, 0.8789], ["H", "2i", 0.2105, 0.6333, 0.524], ["H", "2i", 0.2419, 0.4159, 0.4788], ["H", "2i", 0.1961, 0.5539, 0.0631], ["H", "2i", 0.2027, 0.4786, 0.2082], ["H", "2i", 0.2871, 0.7361, 0.7488], ["H", "2i", 0.2476, 0.9097, 0.4912], ["H", "2i", 0.3139, 0.6821, 0.8968], ["H", "2i", 0.3635, 0.0454, 0.0762], ["H", "2i", 0.3035, 0.1372, 0.5161], ["H", "2i", 0.3942, -0.0062, 0.2239], ["H", "2i", 0.4223, 0.9233, 0.3547], ["H", "2i", 0.4578, 0.2749, 0.9825], ["H", "2i", 0.479, 0.1553, 0.3773], ["S", "2i", 0.0486, 0.0908, 0.3543], ["S", "2i", 0.4625, 0.4489, 0.6499]], "relaxed_in": "r²SCAN+rVV10", "starting_structure": "a measured one from the Crystallography Open Database"}, "ground_state": {"method": "r²SCAN+rVV10", "program": "dft", "energy_above_hull_meV_per_atom": 117, "magnetic_order": "none"}, "notes_on_the_results": {"notes": ["By Löwdin's projections, S1's p orbital along the axis of Vzz holds 1.84 electrons, and the two across it 1.16 each on average; S2's p orbital along the axis of Vzz holds 1.84 electrons, and the two across it 1.16 each on average. These counts move charge from anions to cations, so they compare only between sites with like neighbours, and to about 0.03 electron. In our tests such counts followed large changes of a gradient, but not always those of about 10%.", "Where the asymmetry is near 1, Vzz's sign and axis say little.", "The remaining notes are on the crystal's structure and ground state.", "Its volume ends 8% smaller than in the measured structure from which it began. The calculation leaves out thermal and zero-point expansion."]}, "run_times": {"this_property": ["r²SCAN+rVV10 single point with electric field gradients (72 atoms, 60 k-points): 26 s on 16 vCPUs (AMD EPYC).", "r²SCAN+rVV10 single point (72 atoms, 60 k-points): 33 s on 16 vCPUs (AMD EPYC).", "Together these used 16 vCPU-minutes."]}}